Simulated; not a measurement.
{"formula": "Tl3NbSe4", "space_group": "I-43m", "property": "lattice thermal conductivity", "of": {"temperature_K": 300}, "method": {"name": "the phonons' Boltzmann equation with three-phonon, four-phonon and isotope scattering, and wave-like tunnelling between branches, on forces from r²SCAN+rVV10", "program": "The DFT code, phono3py 4.13 and FourPhonon 1.3, with our own scripts for the force constants", "known_error": "In our tests near 300 K, some in PBEsol, crystals that were too anharmonic for this method or had imaginary modes came out at 0.3 to 4 times the measured value."}, "notes": ["The crystal is taken as perfectly ordered, and any mixing of its elements on one kind of site, as in a solid solution, would usually lower the conductivity, and greatly if their masses differ widely.", "Wavevectors q are in the reciprocal axes of the conventional cell.", "The vibrations are calculated without spin–orbit coupling, which can shift them with such heavy atoms.", "The remaining notes are on the crystal's structure and ground state.", "The gap in r²SCAN+rVV10 is typically 20 to 30% too narrow, by our tests.", "With spin–orbit coupling a gap in r²SCAN+rVV10 is usually too narrow, so it needn't be nearer the real one than the gap without."], "caution": "Some of these results are doubtful; see the notes after them.", "structure": {"cell": {"a": 7.858}, "sites": [["Tl", "6b", 0, 0.5, 0.5], ["Nb", "2a", 0, 0, 0], ["Se", "8c", 0.1768, 0.1768, 0.1768]], "relaxed_in": "r²SCAN+rVV10", "starting_structure": "a calculated one from the Materials Project"}, "values": {"conductivity_W_per_m_K": null}, "ground_state": {"method": "r²SCAN+rVV10", "program": "dft", "energy_above_hull_meV_per_atom": 0, "magnetic_order": "none"}, "notes_on_the_results": {"notes": ["The conductivity isn't settled, since at 300 K the calculated widths of its phonons are on average 12.4% of their frequencies, and we trust this perturbation theory only up to 8%. Without four-phonon scattering, whose calculated rates are unsure once they are so high, the mean width would be 6.2%. The fitted force constants give no imaginary phonon.", "The solution itself came to 0.22 W/(m K), as a mean over directions. That and the figures below may be far off, and count as no values. In our tests, crystals that were too anharmonic mostly came out at 0.4 to 0.9 times their measured conductivities, but CuI at 4 times. The force constants were fitted to the forces in 78 randomly displaced supercells, with Born charges found by perturbation theory with r²SCAN.", "The heat capacity is 1.32 MJ/(m³ K). In displacements as large as classical thermal motion's, the cubic forces are 19% of the harmonic ones. The strongest bonds set that figure, which says little of a loosely held atom. Over all the modes, most of which carry little heat, the phonons' widths are on average 12.4% of their frequencies, and would be 6.2% without four-phonon scattering. Four-phonon collisions make 38% of the scattering of those that carry the heat.", "Half of the heat is carried by phonons below 30 cm⁻¹, and nine tenths below 79, in a spectrum that reaches 320 and whose widest gap runs from 107 to 241. Half is carried by free paths of over 1.0 nm, in modes that hold 4.5% of the heat capacity. Half is carried by phonons that are faster than 0.83 km/s, and half by those that live longer than 1.3 ps. These medians follow whichever modes still carry the heat, so more scattering can raise them.", "By frequency, in steps of 10 cm⁻¹ from zero, the shares of the heat are 12, 26, 11, 9, 11, 7, 8, 7 and 5%, with 5% above 90. By branch, counted from the lowest at each wavevector, the first 6 carry 11, 19, 11, 5, 5 and 4%, and the other 18 together 45%.", "These are the 8 modes with the largest shares of the heat on this mesh of 1,331 wavevectors, each with its number of equivalent wavevectors, its frequency, speed and lifetime, and their joint share: branch 2 at q = (1/11, 1/11, 0), ×12, 9 cm⁻¹, 1.5 km/s, 13 ps, 6.9%; branch 2 at q = (2/11, 1/11, 1/11), ×24, 12 cm⁻¹, 1.4 km/s, 7.2 ps, 5.0%; branch 3 at q = (1/11, 1/11, 0), ×12, 12 cm⁻¹, 2.0 km/s, 3.7 ps, 3.8%; branch 1 at q = (1/11, 1/11, 0), ×12, 4 cm⁻¹, 0.83 km/s, 16 ps, 2.7%; branch 1 at q = (2/11, 1/11, 1/11), ×24, 10 cm⁻¹, 1.2 km/s, 4.5 ps, 2.4%; branch 9 at q = (3/11, 2/11, 1/11), ×48, 44 cm⁻¹, 1.4 km/s, 1.4 ps, 1.7%; branch 9 at q = (4/11, 3/11, 1/11), ×48, 51 cm⁻¹, 1.4 km/s, 1.3 ps, 1.6%; branch 3 at q = (2/11, 1/11, 1/11), ×24, 20 cm⁻¹, 1.7 km/s, 1.5 ps, 1.6%. The modes nearest Γ also stand for the longer waves that the mesh misses, so their shares, and those of the lowest frequencies, depend on the mesh. The four-phonon rates are sampled at random, so the lifetime and share of a mode that is scattered mostly that way can be far off.", "It would be 53% higher without four-phonon scattering, 6% higher with one isotope of each element, and the same by relaxation times, which treat every collision as resisting the flow. Tunnelling between modes gives 49% of it, or 0.11 W/(m K), which is left out of the shares of the heat above. Our own correction for the longest sound waves, which phono3py's mesh samples poorly, gives 4% of the conductivity. In grains of 100 nm, whose walls scatter every phonon, it is 0.22 W/(m K), or 100% as much. That includes 0.11 W/(m K) of tunnelling, which was calculated again with the walls' scattering added to the modes' widths. Of the heat in those grains, tunnelling aside, half is carried below 31 cm⁻¹ and nine tenths below 80, and the lowest three branches carry 39%. Tunnelling isn't calculated again for the mean values without four-phonon scattering and with one isotope of each element, but is held at 0.11 W/(m K).", "By the fitted force constants, the lowest optical mode at Γ is 30 cm⁻¹, with 79% of its kinetic energy on Tl and 21% on Se; and the lowest mode of the waves that double the cell, at H, is 8 cm⁻¹, with 89% of its kinetic energy on Tl and 11% on Se. Under 40 cm⁻¹ the fit can be off by tens of cm⁻¹, and can hide a weak instability. A mode can be low because its atoms are heavy, so these shares needn't show which atom is held most loosely.", "At 300 K its phonons are strongly damped. Heat then also shifts their frequencies, which is left out, and can change the value by a third or more.", "In its harmonic spectrum, by frozen waves, a mode at Γ or on the zone's boundary is too soft, beside the calculation's noise, to be sure of its frequency or that it's real."]}, "run_times": {"this_property": ["Drawing of randomly displaced supercells: 1 s on 4 vCPUs (Intel Xeon).", "r²SCAN+rVV10 single point, 74 runs: from 9 s (24 atoms, 12 k-points) to 27 s (40 atoms, 16 k-points) on 16 vCPUs, summing to 17 min.", "r²SCAN+rVV10 single point, 8 runs (24 atoms, 9 k-points): 19 to 28 s each on 4 vCPUs (AMD EPYC), summing to 2.9 min.", "r²SCAN DFPT permittivity and Born charges with their ground state (8 atoms, 4×4×4 k-mesh, further k-points of its own for the field's response): 64 s on 4 vCPUs (Intel Xeon Platinum 8223CL).", "phono3py and FourPhonon, phonon Boltzmann transport with three-phonon scattering and randomly sampled four-phonon processes, after a fit of force constants to given forces (8 atoms, 1,331 three-phonon q-points): 91 s on 16 vCPUs (Intel Xeon).", "Together these used 5.1 vCPU-hours."]}}